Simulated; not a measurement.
{"formula": "Ra2UO4", "space_group": "Pbam", "property": "electric field gradients and quadrupole couplings", "method": {"name": "r²SCAN+U (U = 1 eV on uranium)", "program": "dft", "known_error": "In our tests on 74 crystals, none a known magnet or with a U, 83 quadrupole couplings lay typically 10% from the measured ones, but small ones can be far off, and in four salts with nearly degenerate d orbitals Fe's Mössbauer splittings were mostly 1.6 to 3 times too large."}, "notes": ["The gradients are for atoms at rest. Vzz is the tensor's principal value of largest size. A coupling is the size of eQVzz/h, for the isotope's tabulated quadrupole moment Q (Stone, IAEA, INDC(NDS)-0833, 2021). A site's number counts its element's sites in the structure's order.", "Spin–orbit coupling is left out, which can move the gradients at and beside U. In our tests it moved some heavy elements' by next to nothing, and Bi's in Bi₂Se₃ by over half.", "We haven't compared a gradient at Ra with measurement, so the known error doesn't cover it.", "The gradients are those of the magnetic state, whose order, uneven filling of the orbitals or slight distortion can give a site a gradient or an asymmetry that the structure's symmetry forbids. Where it makes a site's atoms differ, the largest is given. An NQR line leaves out the hyperfine field of that order, which would split it.", "The remaining notes are on the crystal's structure and ground state.", "Nearly all the compounds of Ra from which the hull is built are copies of like elements' compounds, so a missing competing phase is likelier than usual.", "The ground state's moments on uranium are the spins alone, without the orbital moments that spin–orbit coupling brings. The real moments on uranium, and their order, may be quite different, or they may vanish.", "In our tests on UO₂, CeO₂ and CeF₃, the gap in r²SCAN+U was about 1 to 3 eV too narrow (against the measured gaps in Chen and Kaltsoyannis, J. Phys. Chem. C 126, 11426, 2022; Lukens et al., Chemical Science, 2023; and Itoh et al., Journal of Luminescence, 2009).", "With spin–orbit coupling a gap in r²SCAN+U is usually too narrow, so it needn't be nearer the real one than the gap without.", "r²SCAN+U can choose the wrong magnetic order, or give one to a crystal that really has none."], "caution": "The crystal's structure or ground state is in some doubt; see the notes after the results.", "values": {"sites": {"Ra": {"Vzz_1e21_V_per_m2": -32.5, "asymmetry": 0.26}, "U": {"Vzz_1e21_V_per_m2": null}, "O1": {"Vzz_1e21_V_per_m2": -1.23, "asymmetry": 0.3, "Vzz_axis": "at 57° to its shortest bond (to U)", "isotope": "17O", "quadrupole_coupling_size_MHz": 0.762, "highest_NQR_line_MHz": 0.225}, "O2": {"Vzz_1e21_V_per_m2": 1.13, "asymmetry": 0.16, "Vzz_axis": "at 87° to its shortest bond (to U)", "isotope": "17O", "quadrupole_coupling_size_MHz": 0.7, "highest_NQR_line_MHz": 0.209}}}, "structure": {"cell": {"a": 6.663, "b": 11.097, "c": 3.754}, "sites": [["Ra", "4g", 0.0584, 0.3232, 0], ["U", "2b", 0, 0, 0.5], ["O", "4g", 0.2036, 0.048, 0], ["O", "4h", 0.1333, 0.8207, 0.5]], "relaxed_in": "r²SCAN+U (U = 1 eV on uranium)", "starting_structure": "a guess, made by putting other elements into another crystal's structure, with its cell estimated from like compounds, by learned potentials and a fit to DFT's volumes"}, "ground_state": {"method": "r²SCAN+U", "program": "dft", "energy_above_hull_meV_per_atom": 6, "magnetic_order": "antiferromagnetic", "kind_of_order_is_decided_in_this_method": false}, "notes_on_the_results": {"notes": ["In 10²¹ V/m², Vzz comes out as +39.7 (asymmetry 0.07) at U. That isn't given as a value, since the f shell may be partly filled, and this calculation can't be relied on for which of its orbitals are filled.", "By Löwdin's projections, O1's p orbital along the axis of Vzz holds 1.65 electrons, and the two across it 1.63 each on average; O2's p orbital along the axis of Vzz holds 1.63 electrons, and the two across it 1.64 each on average. These counts move charge from anions to cations, so they compare only between sites with like neighbours, and to about 0.03 electron. In our tests an imbalance of under 0.2 electron followed the gradient poorly.", "The remaining notes are on the crystal's structure and ground state.", "The magnetic order is undecided, since the lowest states are too close to rank with confidence.", "The gap depends on the order: in r²SCAN+U and on the same k-points, another state, with a net moment of 2.0 μB per formula unit, has a gap that is 0.06 eV narrower.", "The electrons with a U may settle in several states, and this is the lowest that a search found in this cell.", "The ground state's band edges weren't searched for again with spin–orbit coupling, so its gap with that may be too wide."]}, "run_times": {"this_property": ["r²SCAN+U single point with electric field gradients (28 atoms, 84 k-points, spin-polarised): 96 s on 16 vCPUs (Intel Xeon).", "r²SCAN+U single point (28 atoms, 84 k-points, spin-polarised): 2.5 min on 16 vCPUs (Intel Xeon).", "Together these used 65 vCPU-minutes."]}}